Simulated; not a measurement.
{"formula": "YF3", "space_group": "Pm-3m", "property": "lattice thermal conductivity", "of": {"temperature_K": 300}, "method": {"name": "the phonons' Boltzmann equation with three-phonon, four-phonon and isotope scattering, and wave-like tunnelling between branches, on forces from r²SCAN", "program": "The DFT code, phono3py 4.13 and FourPhonon 1.3, with our own scripts for the force constants", "known_error": "In our tests near 300 K, some in PBEsol, crystals that were too anharmonic for this method or had imaginary modes came out at 0.3 to 4 times the measured value."}, "notes": ["Wavevectors q are in the reciprocal axes of the conventional cell.", "The remaining notes are on the crystal's structure and ground state.", "A real form can lie above another if it is made at high pressure or temperature. DFT can also misrank two forms, as r²SCAN puts rutile above anatase, and hcp Co above bcc.", "The gap of a halide in r²SCAN is typically 25 to 35% too narrow, by our tests."], "caution": "Some of these results are doubtful; see the notes after them.", "structure": {"cell": {"a": 4.352}, "sites": [["Y", "1a", 0, 0, 0], ["F", "3d", 0.5, 0, 0]], "relaxed_in": "r²SCAN", "starting_structure": "a calculated one from the Alexandria database"}, "values": {"conductivity_W_per_m_K": null}, "ground_state": {"method": "r²SCAN", "program": "dft", "energy_above_hull_meV_per_atom": 111, "magnetic_order": "none"}, "notes_on_the_results": {"notes": ["The conductivity isn't settled, since at 300 K the calculated widths of its phonons are on average 19.2% of their frequencies, counting none as over 100%, and we trust this perturbation theory only up to 8%. Without four-phonon scattering, whose calculated rates are unsure once they are so high, the mean width would be 9.2%. The fitted force constants give no imaginary phonon.", "The solution itself came to 2.17 W/(m K), as a mean over directions. That and the figures below may be far off, and count as no values. In our tests, crystals that were too anharmonic mostly came out at 0.4 to 0.9 times their measured conductivities, but CuI at 4 times. The force constants were fitted to the forces in 72 randomly displaced supercells, with Born charges found by perturbation theory with r²SCAN.", "The heat capacity is 1.77 MJ/(m³ K). In displacements as large as classical thermal motion's, the cubic forces are 21% of the harmonic ones. The strongest bonds set that figure, which says little of a loosely held atom. Over all the modes, most of which carry little heat, the phonons' widths are on average 19.2% of their frequencies, and would be 9.2% without four-phonon scattering. Four-phonon collisions make 26% of the scattering of those that carry the heat.", "Half of the heat is carried by phonons below 75 cm⁻¹, and nine tenths below 226, in a spectrum that reaches 587 and whose widest gap runs from 310 to 427. Half is carried by free paths of over 1.6 nm, in modes that hold 4.9% of the heat capacity. Half is carried by phonons that are faster than 4.9 km/s, and half by those that live longer than 0.35 ps. These medians follow whichever modes still carry the heat, so more scattering can raise them.", "By frequency, in steps of 50 cm⁻¹ from zero, the shares of the heat are 25, 36, 12, 13, 8 and 6%, with 1% above 300. By branch, counted from the lowest at each wavevector, the first 6 carry 31, 21, 11, 7, 3 and 6%, and the other 6 together 22%.", "These are the 8 modes with the largest shares of the heat on this mesh of 3,375 wavevectors, each with its number of equivalent wavevectors, its frequency, speed and lifetime, and their joint share: branch 3 at q = (1/15, 0, 0), ×6, 42 cm⁻¹, 7.9 km/s, 8.5 ps, 5.3%; branch 1 at q = (1/5, 2/15, 1/15), ×48, 51 cm⁻¹, 6.1 km/s, 1.8 ps, 3.2%; branch 1 at q = (2/15, 2/15, 1/15), ×24, 48 cm⁻¹, 6.5 km/s, 2.6 ps, 2.6%; branch 2 at q = (1/15, 1/15, 0), ×12, 40 cm⁻¹, 5.3 km/s, 5.5 ps, 2.5%; branch 1 at q = (4/15, 1/5, 1/15), ×48, 59 cm⁻¹, 5.6 km/s, 1.3 ps, 1.9%; branch 1 at q = (2/15, 1/15, 1/15), ×24, 44 cm⁻¹, 4.9 km/s, 3.2 ps, 1.9%; branch 1 at q = (4/15, 2/15, 1/15), ×48, 54 cm⁻¹, 5.8 km/s, 1.1 ps, 1.8%; branch 2 at q = (7/15, 2/5, 1/15), ×48, 79 cm⁻¹, 5.5 km/s, 1.1 ps, 1.6%. The modes nearest Γ also stand for the longer waves that the mesh misses, so their shares, and those of the lowest frequencies, depend on the mesh. The four-phonon rates are sampled at random, so the lifetime and share of a mode that is scattered mostly that way can be far off.", "It would be 61% higher without four-phonon scattering, the same with one isotope of each element, and 3% lower by relaxation times, which treat every collision as resisting the flow. The rise without four-phonon scattering is more than those collisions' share suggests, partly since it rests on modes with little other scattering, which are sampled coarsely. Tunnelling between modes gives 19% of it, or 0.42 W/(m K), which is left out of the shares of the heat above. Our own correction for the longest sound waves, which phono3py's mesh samples poorly, gives 4% of the conductivity. In grains of 100 nm, whose walls scatter every phonon, it is 2.03 W/(m K), or 94% as much. That includes 0.42 W/(m K) of tunnelling, which was calculated again with the walls' scattering added to the modes' widths. Of the heat in those grains, tunnelling aside, half is carried below 79 cm⁻¹ and nine tenths below 234, and the lowest three branches carry 59%. Tunnelling isn't calculated again for the mean values without four-phonon scattering and with one isotope of each element, but is held at 0.42 W/(m K).", "By the fitted force constants, the lowest optical mode at Γ is 100 cm⁻¹, with 100% of its kinetic energy on F; and the lowest mode of the waves that double the cell, at R, is 20 cm⁻¹, with 100% of its kinetic energy on F. Under 40 cm⁻¹ the fit can be off by tens of cm⁻¹, and can hide a weak instability. A mode can be low because its atoms are heavy, so these shares needn't show which atom is held most loosely.", "At 300 K its phonons are strongly damped. Heat then also shifts their frequencies, which is left out, and can change the value by a third or more.", "In its harmonic spectrum, by frozen waves, a mode at Γ or on the zone's boundary is too soft, beside the calculation's noise, to be sure of its frequency or that it's real.", "The remaining notes are on the crystal's structure and ground state.", "The crystal lies 111 meV per atom above another structure of this formula, a measured one (COD 4124705) in space group Pnma."]}, "run_times": {"this_property": ["Drawing of randomly displaced supercells: 1 s on 4 vCPUs (AMD EPYC).", "r²SCAN single point, 76 runs: from 4 s (16 atoms, 2×2×2 k-mesh) to 15 s (32 atoms, 12 k-points) on 4 vCPUs (AMD EPYC), summing to 9.9 min.", "r²SCAN DFPT permittivity and Born charges with their ground state (4 atoms, 108 k-points, further k-points of its own for the field's response): 7 s on 4 vCPUs (AMD EPYC).", "phono3py and FourPhonon, phonon Boltzmann transport with three-phonon scattering and randomly sampled four-phonon processes, after a fit of force constants to given forces (4 atoms, 3,375 three-phonon q-points): 97 s on 16 vCPUs (AMD EPYC).", "Together these used 66 vCPU-minutes."]}}